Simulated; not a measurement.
{"formula": "CaGa2O4", "space_group": "Ama2", "property": "lattice thermal conductivity", "of": {"temperature_K": 300}, "method": {"name": "harmonic phonons by finite displacements in r²SCAN", "program": "Our DFT code for the forces and phonopy 4.13 for the interpolation, with our own scripts for the force constants and sums", "known_error": "In our tests of r²SCAN, 11 of 136 crystals with a measured structure had an imaginary mode, and in 7 crystals whose lowest mode was at 20i to 73i cm⁻¹, VASP's lay within 9 cm⁻¹ of it."}, "notes": ["The remaining notes are on the crystal's structure and ground state.", "The gap in r²SCAN is typically 20 to 30% too narrow, by our tests."], "caution": "Some of these results are doubtful; see the notes after them.", "values": {"conductivity_W_per_m_K": null}, "structure": {"cell": {"a": 8.401, "b": 8.631, "c": 5.279}, "sites": [["Ca", "4b", 0.25, 0.0184, 0], ["Ga", "8c", 0.0525, 0.1807, 0.4501], ["O", "4a", 0, 0, 0.2836], ["O", "4b", 0.25, 0.2362, 0.323], ["O", "8c", 0.0662, 0.1675, 0.7941]], "relaxed_in": "r²SCAN", "starting_structure": "a calculated one from the Open Quantum Materials Database"}, "ground_state": {"method": "r²SCAN", "program": "our DFT code", "energy_above_hull_meV_per_atom": 53, "magnetic_order": "none"}, "notes_on_the_results": {"notes": ["No conductivity was calculated, since the Boltzmann equation needs every phonon to be real.", "There are imaginary modes at 2 of the 6 wavevectors that were calculated. The lowest calculated mode is 52i cm⁻¹ at Γ. It has 63% of its kinetic energy on O and 31% on Ga. O moves furthest. So the crystal would distort at 0 K, unless zero-point motion prevents it. Heat can make such a structure stable, which harmonic phonons can't show.", "The remaining notes are on the crystal's structure and ground state.", "The crystal lies 53 meV per atom above another structure of this formula, a measured one (COD 2002270) in space group Pna2_1."]}, "run_times": {"this_property": ["Our DFT code, r²SCAN single point (14 atoms, 128 k-points): 22 s on 4 vCPUs (AMD EPYC).", "Our DFT code, r²SCAN single point, 102 runs: from 8 s (14 atoms, 128 k-points) to 22 s (28 atoms, 64 k-points) on 16 vCPUs (AMD EPYC), summing to 27 min.", "Our DFT code, r²SCAN DFPT permittivity and Born charges with their ground state (14 atoms, 48 k-points, further k-points of its own for the field's response): 16 s on 16 vCPUs (AMD EPYC).", "phonopy, phonon spectrum and thermal properties from given force constants (14 atoms): 6 s on 4 vCPUs (Intel Xeon).", "phonopy, phonon density of states from given force constants (14 atoms): 3 s on 4 vCPUs (Intel Xeon).", "Together these used 7.2 vCPU-hours."]}}